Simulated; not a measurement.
{"material": "amorphous SiO₂/largely crystalline HfO₂ with an oxide layer of 75% Al and 25% Hg", "family": "dipole layers between amorphous silica and largely crystalline hafnia", "design": {"dopant": "Al", "codopant": "Hg", "share": 25}, "added_cations_1e14_per_cm2": {"Al": 5.44, "Hg": 1.81}, "method": "Learned potentials made this structure. NEP89 quenched the two films, and PET-MAD relaxed them, and then, with every mass set to 25 u, melted the middle of the stack at 5000 K, held it at 3200 K for 4.5 ps, cooled it to 1400 K in 9 ps and then to 100 K, and relaxed it. r²SCAN at 500 eV (PAW, Γ point, dipole correction) then relaxed it for up to 12 steps, towards 0.12 eV/Å. Atoms tagged 0 stayed where the potentials put them, and those tagged 2 moved as one body. The undoped stacks' and crystalline oxides' values were calculated beforehand in the DFT code, with the same PAW files. A threshold shift is the vacuum step of a blank, which is the same stack with a layer of HfO₂, less this stack's.", "check_against_measurements": "This method missed its check: for six elements, differences between mean shifts were 0.32 V off, where 0.25 was allowed and predicting no change gives 0.44. That supports a large change's direction, and not its size. The other quantities are unchecked. Measured with Al alone, in other stacks: +40 mV for each 10¹⁴/cm² (Suarez-Segovia et al., IEEE Electron Device Letters), and +0.12 V for 0.56 nm of its oxide (Zheng et al., IEEE Transactions on Electron Devices, 2022). No measured shift was compared for Hg.", "limits": "There is no silicon channel, gate metal or fixed charge, and the layer was put at the interface by hand. The potentials have no explicit long-range electrostatics. PET-MAD's energies favour large dipoles more than r²SCAN's do, so it probably exaggerates differences between layers. The slab's free faces can set its gap. The melt's height is fixed by an assumed volume for each oxide, which the added thickness mostly repeats.", "note": "This is one small glass. Its step scatters from glass to glass by 0.6 to 1.2 V, depending on the layer, so only the mean of many is a prediction. A state's shares are as the DFT code divides it among the atoms, and another division would give other shares.", "zero_of_the_shifts": "The blank only adds HfO₂ to HfO₂, which should shift nothing, yet its vacuum step lies 0.26 ± 0.05 V from that of the stack with no layer, for an unknown cause. So the zero of these shifts is unsure by about that much, and those from the blank were mostly more negative than the measured ones.", "threshold_shift_of_all_cells_V": {"mean": -0.363, "standard_error": 0.088, "cells": 101, "mean_from_the_stack_with_no_layer": -0.082}, "left_out_of_the_mean_because": "the gap was under 0.2 eV", "r2SCAN": {"vacuum_step_hafnia_less_silica_eV": -1.743, "slab_gap_eV": 0.02, "highest_filled_state_shares": {"Si": 0.04, "O": 0.95, "Hf": 0.0, "Al": 0.0, "Hg": 0.0}, "lowest_empty_state_shares": {"Si": 0.01, "O": 0.52, "Hf": 0.02, "Al": 0.02, "Hg": 0.43}, "threshold_shift_V": -0.174, "largest_force_left_eV_per_angstrom": 0.102, "dopants": {"Al": {"effective_coordination_number": 4.2, "oxygen_bond_angstrom": 1.784, "share_of_its_oxygens_on_Si": 0.38, "share_of_its_oxygens_on_Hf": 0.52}, "Hg": {"effective_coordination_number": 3.42, "oxygen_bond_angstrom": 2.365, "share_of_its_oxygens_on_Si": 0.29, "share_of_its_oxygens_on_Hf": 0.86}}, "Si_O_Si_bridges": 41, "oxygens_on_one_Si": 13, "O_O_bonds": 0}, "structure_from_the_learned_potentials": {"cell_angstrom": [10.5, 10.5, 28.0], "elements": "Si Si O O Si O Si O O O O O Si O O O Si O O O O Si O O Si O O O O O Si O O O O O O Si O O Si O O O Si O O O O O O Si O Si O O O Si O Si Si O Si Si Si Si Si O Si O Si O O O O Hf O Hf O O Hf O O Hf Hf Hf O Hf Hf O Hf O O O O O O O O Hf Hf O O O Hf Hf O Hf O O O O O Hf O O Hf Hf O O O Hf O O O O O Hf O O O Hf Hf O O O O Hf Hf Hf O O O O Al O Hg Al O O Al O O O O Al O Al O Hg O O Al", "tags": "1110110010101001010011110011100110001110111001110010000001111010000001102221222211111211211112222121222122122211211222111121112111222122112121211111111111111111111", "positions_angstrom": [[0.299, 7.33, 10.529], [9.979, 4.536, 11.011], [9.534, 7.814, 9.666], [8.092, 8.083, 7.506], [0.047, 2.285, 8.784], [5.649, 8.157, 12.336], [3.524, 4.917, 7.532], [3.116, 3.634, 6.587], [10.184, 0.783, 9.094], [4.098, 6.416, 5.04], [4.049, 3.673, 11.592], [0.769, 2.7, 5.611], [0.083, 8.896, 13.254], [2.774, 8.664, 6.01], [2.64, 6.227, 7.173], [7.371, 1.575, 9.703], [5.498, 5.743, 5.672], [10.339, 3.228, 10.14], [1.29, 6.825, 5.084], [4.812, 10.078, 5.604], [4.434, 8.013, 9.909], [5.802, 8.291, 10.764], [0.342, 5.736, 10.356], [3.246, 0.244, 10.379], [6.309, 0.128, 5.798], [5.06, 5.32, 7.178], [2.919, 8.571, 12.06], [3.479, 6.084, 11.212], [3.462, 4.562, 9.096], [6.863, 2.955, 7.241], [2.055, 2.389, 6.567], [5.027, 1.68, 8.88], [9.617, 0.394, 19.389], [10.346, 6.828, 7.425], [1.585, 2.335, 8.125], [8.13, 5.674, 8.519], [0.05, 2.293, 13.732], [6.71, 0.763, 10.983], [4.097, 2.58, 14.278], [6.619, 6.899, 5.616], [10.197, 3.834, 13.987], [7.738, 10.47, 11.922], [6.971, 7.296, 10.248], [3.594, 10.123, 8.039], [2.75, 7.057, 5.779], [8.373, 4.967, 10.978], [5.836, 4.994, 10.124], [5.832, 9.974, 10.158], [6.418, 1.572, 5.039], [9.166, 7.465, 5.184], [5.624, 1.489, 11.878], [3.431, 10.082, 6.433], [10.021, 4.987, 5.674], [7.791, 7.989, 5.899], [2.642, 0.963, 6.069], [6.151, 4.342, 5.065], [6.517, 0.387, 7.383], [3.127, 7.605, 10.789], [0.872, 10.238, 12.684], [4.347, 0.262, 9.29], [4.232, 4.796, 10.508], [9.66, 3.036, 7.594], [7.294, 5.685, 9.981], [9.029, 7.041, 8.345], [10.364, 6.546, 5.814], [6.956, 3.012, 5.608], [6.589, 1.735, 8.268], [8.534, 3.008, 5.212], [9.867, 3.431, 6.019], [0.017, 4.553, 12.546], [7.826, 10.332, 13.59], [7.341, 9.453, 5.346], [6.042, 7.406, 22.955], [8.434, 9.154, 20.948], [3.235, 0.405, 22.902], [5.368, 3.626, 17.57], [5.713, 2.155, 21.144], [9.851, 0.402, 21.433], [6.042, 0.406, 22.955], [3.185, 9.156, 20.946], [3.051, 5.534, 18.826], [6.666, 5.197, 18.115], [3.374, 2.749, 17.178], [2.257, 2.119, 18.818], [8.719, 2.041, 18.613], [7.186, 9.154, 22.532], [0.453, 2.211, 17.884], [7.526, 2.882, 15.278], [4.6, 7.405, 21.428], [4.285, 5.546, 17.235], [3.348, 9.323, 18.771], [2.079, 8.384, 17.451], [5.934, 7.131, 15.345], [5.713, 5.654, 21.143], [3.184, 2.156, 20.946], [0.793, 0.402, 22.959], [3.184, 5.658, 20.946], [6.051, 4.175, 15.693], [8.483, 3.906, 22.907], [8.379, 5.83, 18.831], [1.938, 5.652, 22.533], [6.042, 3.906, 22.957], [0.463, 9.154, 21.145], [1.978, 0.204, 19.144], [7.187, 5.654, 22.534], [1.938, 2.153, 22.533], [8.615, 4.078, 14.216], [7.187, 2.154, 22.534], [0.792, 3.903, 22.961], [3.233, 3.905, 22.901], [6.669, 2.327, 18.491], [4.058, 7.337, 19.3], [8.434, 2.156, 20.949], [2.415, 9.389, 15.725], [0.998, 8.344, 14.488], [3.234, 7.406, 22.904], [9.85, 7.403, 21.434], [4.601, 3.906, 21.429], [4.666, 0.406, 19.322], [9.368, 3.962, 19.212], [1.496, 5.934, 17.542], [5.753, 7.003, 17.268], [0.462, 5.653, 21.146], [5.569, 1.742, 16.242], [9.934, 7.37, 19.317], [5.214, 8.901, 17.616], [0.462, 2.153, 21.148], [5.794, 0.365, 17.665], [4.327, 3.955, 19.335], [8.78, 2.992, 16.792], [0.794, 7.403, 22.958], [1.939, 9.152, 22.532], [9.85, 3.903, 21.434], [0.55, 4.33, 15.294], [8.483, 7.405, 22.908], [8.483, 0.404, 22.906], [10.0, 8.737, 17.125], [8.85, 9.162, 18.597], [4.602, 0.406, 21.43], [0.265, 4.195, 17.32], [5.712, 9.156, 21.143], [7.759, 0.111, 17.7], [8.434, 5.657, 20.948], [3.652, 0.119, 16.877], [4.204, 2.265, 12.555], [7.44, 7.631, 18.393], [4.248, 4.881, 14.629], [3.722, 1.657, 15.778], [9.155, 9.385, 13.767], [9.56, 5.884, 17.256], [1.344, 1.254, 13.626], [1.635, 4.049, 19.068], [2.11, 0.819, 15.13], [3.862, 8.754, 14.675], [7.955, 1.284, 14.236], [0.36, 7.295, 17.628], [2.732, 1.288, 12.554], [2.464, 10.227, 11.787], [6.578, 9.672, 14.318], [2.326, 6.482, 14.146], [1.739, 7.814, 9.963], [0.05, 7.799, 12.066], [5.501, 8.346, 14.126]]}, "structure_after_r2SCAN": {"cell_angstrom": [10.5, 10.5, 28.0], "elements": "Si Si O O Si O Si O O O O O Si O O O Si O O O O Si O O Si O O O O O Si O O O O O O Si O O Si O O O Si O O O O O O Si O Si O O O Si O Si Si O Si Si Si Si Si O Si O Si O O O O Hf O Hf O O Hf O O Hf Hf Hf O Hf Hf O Hf O O O O O O O O Hf Hf O O O Hf Hf O Hf O O O O O Hf O O Hf Hf O O O Hf O O O O O Hf O O O Hf Hf O O O O Hf Hf Hf O O O O Al O Hg Al O O Al O O O O Al O Al O Hg O O Al", "tags": "1110110010101001010011110011100110001110111001110010000001111010000001102221222211111211211112222121222122122211211222111121112111222122112121211111111111111111111", "positions_angstrom": [[0.371, 7.351, 10.379], [10.048, 4.595, 10.86], [9.56, 7.888, 9.623], [8.092, 8.083, 7.506], [0.052, 2.284, 8.759], [5.673, 8.211, 12.283], [3.524, 4.917, 7.532], [3.116, 3.634, 6.587], [10.203, 0.775, 9.083], [4.098, 6.416, 5.04], [4.049, 3.639, 11.54], [0.769, 2.7, 5.611], [0.243, 8.826, 13.169], [2.774, 8.664, 6.01], [2.64, 6.227, 7.173], [7.405, 1.548, 9.684], [5.498, 5.743, 5.672], [10.344, 3.214, 10.106], [1.29, 6.825, 5.084], [4.812, 10.078, 5.604], [4.502, 7.972, 9.828], [5.833, 8.306, 10.711], [0.326, 5.768, 10.08], [3.211, 0.375, 10.354], [6.309, 0.128, 5.798], [5.06, 5.32, 7.178], [3.006, 8.557, 11.949], [3.525, 6.079, 11.207], [3.476, 4.562, 9.094], [6.863, 2.955, 7.241], [2.055, 2.389, 6.567], [5.034, 1.716, 8.879], [10.228, 0.353, 19.072], [10.346, 6.828, 7.425], [1.585, 2.335, 8.125], [8.13, 5.674, 8.519], [0.413, 2.399, 13.537], [6.768, 0.741, 10.97], [4.189, 2.834, 14.243], [6.619, 6.899, 5.616], [10.576, 3.946, 13.718], [7.762, 10.355, 11.872], [7.018, 7.305, 10.252], [3.594, 10.123, 8.039], [2.75, 7.057, 5.779], [8.44, 4.999, 10.968], [5.873, 4.991, 10.16], [5.799, 10.008, 10.166], [6.418, 1.572, 5.039], [9.166, 7.465, 5.184], [5.798, 1.555, 11.924], [3.431, 10.082, 6.433], [10.021, 4.987, 5.674], [7.791, 7.989, 5.899], [2.642, 0.963, 6.069], [6.151, 4.342, 5.065], [6.517, 0.387, 7.383], [3.181, 7.579, 10.693], [1.02, 10.235, 12.705], [4.326, 0.313, 9.271], [4.263, 4.79, 10.486], [9.66, 3.036, 7.594], [7.323, 5.694, 9.984], [9.029, 7.041, 8.345], [10.364, 6.546, 5.814], [6.956, 3.012, 5.608], [6.589, 1.735, 8.268], [8.534, 3.008, 5.212], [9.867, 3.431, 6.019], [0.303, 4.69, 12.304], [7.96, 10.197, 13.519], [7.341, 9.453, 5.346], [6.715, 7.399, 22.642], [9.107, 9.148, 20.634], [3.907, 0.398, 22.589], [5.862, 3.545, 17.313], [6.386, 2.149, 20.83], [10.524, 0.395, 21.12], [6.714, 0.399, 22.642], [3.857, 9.15, 20.632], [3.588, 5.501, 18.554], [7.151, 5.191, 17.929], [3.808, 2.688, 17.071], [2.744, 2.125, 18.711], [9.356, 2.013, 18.316], [7.858, 9.148, 22.219], [0.972, 2.197, 17.711], [8.083, 2.834, 15.111], [5.273, 7.399, 21.115], [4.77, 5.424, 16.947], [4.009, 9.33, 18.483], [2.647, 8.245, 17.414], [5.953, 6.911, 15.054], [6.386, 5.648, 20.83], [3.857, 2.15, 20.632], [1.465, 0.396, 22.645], [3.857, 5.652, 20.633], [6.66, 4.139, 15.529], [9.155, 3.9, 22.594], [8.901, 5.818, 18.553], [2.61, 5.646, 22.22], [6.714, 3.9, 22.643], [1.135, 9.147, 20.832], [2.619, 0.19, 18.878], [7.86, 5.648, 22.22], [2.61, 2.146, 22.22], [8.996, 4.105, 13.994], [7.859, 2.148, 22.22], [1.465, 3.897, 22.648], [3.905, 3.899, 22.588], [7.313, 2.308, 17.993], [4.85, 7.259, 18.898], [9.106, 2.15, 20.635], [2.453, 9.371, 15.74], [1.163, 8.261, 14.388], [3.906, 7.399, 22.591], [10.522, 7.396, 21.12], [5.274, 3.9, 21.116], [5.389, 0.363, 18.955], [9.93, 3.972, 18.879], [2.076, 5.868, 17.142], [6.2, 6.947, 17.147], [1.134, 5.647, 20.833], [5.878, 1.725, 15.93], [10.53, 7.366, 19.003], [5.808, 8.883, 17.203], [1.134, 2.147, 20.835], [6.398, 0.306, 17.219], [4.884, 3.959, 19.063], [9.494, 2.997, 16.471], [1.466, 7.396, 22.645], [2.611, 9.145, 22.219], [10.522, 3.896, 21.121], [1.037, 4.528, 14.932], [9.156, 7.399, 22.594], [9.156, 0.397, 22.592], [10.775, 8.8, 16.847], [9.464, 9.161, 18.282], [5.274, 0.4, 21.117], [0.796, 4.172, 17.086], [6.385, 9.15, 20.829], [8.376, 0.07, 17.344], [9.106, 5.651, 20.635], [4.055, -0.01, 16.588], [4.356, 2.307, 12.544], [8.024, 7.63, 18.04], [4.863, 4.975, 14.506], [4.0, 1.615, 15.665], [9.264, 9.215, 13.653], [10.122, 5.888, 16.997], [1.572, 1.214, 13.651], [2.133, 4.104, 18.841], [2.268, 0.852, 15.196], [3.839, 8.576, 14.61], [8.268, 1.143, 14.133], [0.944, 7.23, 17.404], [3.071, 1.114, 12.731], [2.605, 10.209, 11.782], [6.708, 9.588, 14.341], [2.462, 6.342, 14.258], [1.829, 7.785, 9.823], [0.228, 7.778, 11.943], [5.517, 8.334, 14.042]]}, "run_times": ["melt and quench of 2 cells with the learned potential PET-MAD, 64 runs (163 atoms): 2,232 to 5,127 s each on 4 vCPUs (AMD EPYC, Intel Xeon).", "r²SCAN relaxation, 123 runs (163 atoms): 96 to 1,731 s each on 16 vCPUs (AMD EPYC, Intel Xeon).", "HSE06 single point, 3 runs (163 atoms): 412 to 767 s each on 16 vCPUs (AMD EPYC, Intel Xeon)."]}